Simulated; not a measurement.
{"formula": "CaRh2GaSi", "space_group": "P4/nmm", "property": "plasma frequency and Fermi velocity", "method": {"name": "r²SCAN", "program": "The DFT code and BoltzTraP2 26.3.1", "known_error": "In our tests on 28 metals, its plasma frequencies missed the measured ones by 13% in the median and were mostly too high, most of all in the magnets Fe and FeSn, at 1.7 and 2.6 times the measured."}, "notes": ["BoltzTraP2 interpolated the bands from 126 irreducible k-points. The sums over the Fermi surface are at 300 K, without spin–orbit coupling. The plasma frequency is Drude's, unscreened. All electrons are taken to have one mean free path λ, which isn't calculated. Correlations that make electrons heavier are left out."], "structure": {"origin_choice": 2, "cell": {"a": 4.135, "c": 10.005}, "sites": [["Ca", "2c", 0.25, 0.25, 0.2479], ["Rh", "2a", 0.75, 0.25, 0], ["Rh", "2c", 0.25, 0.25, 0.6442], ["Ga", "2b", 0.75, 0.25, 0.5], ["Si", "2c", 0.25, 0.25, 0.8799]], "relaxed_in": "r²SCAN", "starting_structure": "a calculated one from the Open Quantum Materials Database"}, "values": {"plasma_frequency_eV": 4.51, "rms_fermi_velocity_1e5_m_per_s": 6.39, "resistivity_times_mean_free_path_1e-16_ohm_m2": 16.0, "lowest_plasma_frequency_eV": 3.94, "highest_plasma_frequency_eV": 4.77, "resistivity_times_mean_free_path_along_best_axis_1e-16_ohm_m2": 13.9, "resistivity_times_mean_free_path_along_worst_axis_1e-16_ohm_m2": 23.1}, "ground_state": {"method": "r²SCAN", "program": "dft", "energy_above_hull_meV_per_atom": 0, "magnetic_order": "none"}, "notes_on_the_results": {"notes": ["The plasma frequency is 4.77 eV in the ab plane and 3.94 along c, with a root mean square of 4.51. On their own k-mesh, these sums have 0.33 states per eV and atom at the Fermi level.", "The resistivity times λ is 13.9 × 10⁻¹⁶ Ω m² in the ab plane and 23.1 along c, with a harmonic mean of 16.0."]}, "run_times": {"this_property": ["r²SCAN single point with band energies (10 atoms, 256 k-points, bands at 56 k-points): 16 s on 4 vCPUs (AMD EPYC).", "r²SCAN single point with band energies, 2 runs (10 atoms, 256 k-points): 9 s (bands at 126 k-points) and 12 s (bands at 320 k-points) on 16 vCPUs (AMD EPYC).", "BoltzTraP2, band interpolation and Boltzmann transport, 2 runs (10 atoms, 9 bands): 5 s (56 irreducible k-points) and 6 s (126 irreducible k-points) on 4 vCPUs (AMD EPYC).", "Together these used 7.4 vCPU-minutes."]}}